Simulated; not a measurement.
{"formula": "RbYNiCl6", "space_group": "P312", "property": "magnetic ordering temperature, exchange couplings and magnons", "method": {"name": "r²SCAN+U+rVV10 (U = 2.4 eV on Ni) fit to collinear orders' energies, with a classical Monte Carlo", "program": "The DFT code and UppASD 6.0.2", "known_error": "On oxides and fluorides with a U it was mostly too low, and came within a quarter of the measured ordering temperature for 7 of 9 in our first test but only 1 of 11 in a second, where it gave 0.1 to 2 times the measured one, and it was far too high for a ferromagnetic iodide."}, "notes": ["These values belong to the calculated collinear order, which may well not be the real one, and another order would have others.", "The couplings are from the energies of collinear orders, with the relaxed crystal held. 10 runs were made, in cells of up to 36 atoms. The k-meshes have 12 to 32 points.", "The Curie–Weiss temperature is much rougher than an ordering temperature, and can have the wrong sign where couplings compete.", "With the same couplings, quantum spins S would have mean-field and Curie–Weiss temperatures (S + 1)/S times as large as these classical ones.", "With a U the couplings and magnons may still be too strong. Classical spins order too low, which can hide that in the temperature.", "The remaining notes are on the crystal's structure and ground state.", "In our tests on five chlorides and bromides, the gap in r²SCAN with a U was up to 1.5 eV too narrow.", "r²SCAN+U+rVV10 can choose the wrong magnetic order, or give one to a crystal that really has none."], "caution": "Some of these results are doubtful; see the notes after them.", "values": {"curie_temperature_K": null}, "structure": {"cell": {"a": 6.553, "c": 7.191}, "sites": [["Rb", "1a", 0, 0, 0], ["Y", "1d", "1/3", "2/3", 0.5], ["Ni", "1f", "2/3", "1/3", 0.5], ["Cl", "6l", 0.3786, 0.0241, 0.3004]], "relaxed_in": "r²SCAN+U+rVV10 (U = 2.4 eV on Ni)", "starting_structure": "a calculated one from the Alexandria database"}, "ground_state": {"method": "r²SCAN+U+rVV10", "program": "dft", "energy_above_hull_meV_per_atom": 50, "magnetic_order": "ferromagnetic", "kind_of_order_is_decided_in_this_method": false}, "notes_on_the_results": {"notes": ["The fit is too poor for any of the figures below to be given as a value. Such a misfit comes from couplings of more than two spins, from orbitals that are filled differently in different orders, or from longer couplings than could be fitted.", "They are fitted to E = −Σ J e·e over pairs of unit vectors, so a positive J favours parallel spins. There are 2 couplings, out to 7.2 Å, which take in those of longer bonds. The fit misses the energies by 0.01 meV per spin, where those energies span 0.08 meV per spin. The spins are Ni 2.0 μB, by the orders' net moments.", "The chief couplings in meV, each with the first atom's number of such neighbours: Ni–Ni +0.01 (6 at 6.55 Å), −0.01 (2 at 7.19 Å).", "All of one atom's couplings add up to: Ni +0.06 meV.", "Cooled in UppASD, the model ends in another collinear order, 0.02 meV per spin below this order. That gain is 45.5% of the cooled state's energy. In that state the Ni–Ni pairs at 7.19 Å that are parallel in this order have a mean cosine of −1.00.", "In a classical Monte Carlo (UppASD) the cooled state orders at 0.31 K, against 0.41 K in mean field. That state isn't the collinear order that was calculated. The Curie–Weiss temperature is +0.23 K for these classical spins.", "The remaining notes are on the crystal's structure and ground state.", "The magnetic order is undecided, since the lowest states are too close to rank with confidence."]}, "run_times": {"this_property": ["r²SCAN+U+rVV10 single point, 6 runs (spin-polarised): from 18 s (36 atoms, 12 k-points) to 42 s (18 atoms, 24 k-points) on 16 vCPUs (Intel Xeon), summing to 2.7 min.", "r²SCAN+U+rVV10 single point, 4 runs (18 atoms, spin-polarised): from 29 s (32 k-points) to 40 s (16 k-points) on 4 vCPUs (Intel Xeon), summing to 2.2 min.", "UppASD, classical Heisenberg Monte Carlo temperature scan with the model's ground state (1 spin and 4 couplings per cell, supercells of some thousands of spins): 19 s on 16 vCPUs (AMD EPYC).", "Together these used 57 vCPU-minutes."]}}